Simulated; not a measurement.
{"series": "RhHF5*, on the clean faces of conductors", "what_changes": "the face", "about": "These values are gathered from the members' own records, and the series may have further members that aren't given here. A pair of members is compared in the methods that have both. The methods disagree on it if two put it in opposite orders, each by more than any stated margin, and it's otherwise too close to tell if one is within that margin. Signs are counted likewise. A percentage is null where the mean size is within the margin. Agreement between methods doesn't show that they're right.", "quantities": [{"quantity": "the energy of Rh(solid) + 5 HF(g) → RhHF5* + 2 H2(g), in eV", "methods_and_checks": ["Plane-wave PAW DFT. rev-vdW-DF2 made the structures and vibrations, from starts that learned potentials proposed, and r²SCAN+rVV10, optB88-vdW and RPBE are single points on those structures. optB88-vdW is close kin to rev-vdW-DF2, so their agreement shows little, and RPBE has no dispersion, so it binds large fragments too weakly. A star marks what is adsorbed. Each fragment is alone in its cell on a clean face, where a film that grows is crowded and rough. Energies are electronic, with no zero-point energy unless they say so. Against 9 binding energies of H, O and small molecules on Ru, Rh and Ir, derived from measurements, the mean absolute error was 0.33 eV (29% of the mean size) in rev-vdW-DF2, 0.49 (43%) in r²SCAN+rVV10, 0.33 (29%) in optB88-vdW and 0.29 (25%) in RPBE. In rev-vdW-DF2, all of them were too strong. RPBE's error is mostly that of NH₃ and two alkanes, which it binds too weakly or not at all. In rev-vdW-DF2, 7 differences between them of over 0.2 eV (0.61 on average) were 25% off, and 100% had the right sign. So rev-vdW-DF2 missed our pass mark (0.2 eV and 25%, with differences under 50% off and 85% right in sign). Trends between faces are barely tested. No measured case had a halogen, a precursor or a large ligand, or was on Mo or a compound. In all 26 whole reactions that were checked against tabulated enthalpies (of metal halides, carbonyls and RuO₄), all four methods put the way from the gaseous precursor to the film too far uphill, by a mean 1.6 to 1.9 eV a molecule (47% to 57% of the mean size). Their spread doesn't show this error, and how it's shared among the steps is unknown."], "members": [{"member": "Rh(111)", "rev-vdW-DF2": 2.25, "r²SCAN+rVV10": 1.27, "optB88-vdW": 1.85, "RPBE": 3.67}, {"member": "RhAl(110)", "note": "It moves an atom of the slab by 1.02 Å, so it doesn't simply lie on the face as that was cut. In DFT 1 of its 2 starts didn't stay whole, and the lowest of those became RhHF3* + 2 F*, so this minimum may be a high and short-lived one, whose energy is no guide to how strongly the face binds it.", "rev-vdW-DF2": 0.6, "r²SCAN+rVV10": 0.15, "optB88-vdW": -0.04, "RPBE": 1.75}], "agreement": {"margin": 0.05, "all methods but RPBE": {"on_each_member's_sign": {"agree": 1, "disagree": 0, "too_close_to_tell": 1}, "on_each_pair's_order": {"agree": 1, "disagree": 0}}, "all methods": {"on_each_member's_sign": {"agree": 1, "disagree": 0, "too_close_to_tell": 1}, "on_each_pair's_order": {"agree": 1, "disagree": 0}}, "r²SCAN+rVV10 against rev-vdW-DF2": {"on_each_member's_sign": {"agree": 2, "disagree": 0}, "on_each_pair's_order": {"agree": 1, "disagree": 0}, "mean_difference": -0.715, "mean_absolute_difference_as_percent_of_the_mean_size": 50.2, "mean_absolute_difference_in_changes_between_members_as_percent_of_their_mean_size": 32.1}, "optB88-vdW against rev-vdW-DF2": {"on_each_member's_sign": {"agree": 1, "disagree": 0, "too_close_to_tell": 1}, "on_each_pair's_order": {"agree": 1, "disagree": 0}, "mean_difference": -0.52, "mean_absolute_difference_as_percent_of_the_mean_size": 36.5, "mean_absolute_difference_in_changes_between_members_as_percent_of_their_mean_size": 14.5}, "RPBE against rev-vdW-DF2": {"on_each_member's_sign": {"agree": 2, "disagree": 0}, "on_each_pair's_order": {"agree": 1, "disagree": 0}, "mean_difference": 1.28, "mean_absolute_difference_as_percent_of_the_mean_size": 90.2, "mean_absolute_difference_in_changes_between_members_as_percent_of_their_mean_size": 16.4}}}]}